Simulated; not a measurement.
{"formula": "Li4Ba3Sb4", "space_group": "Immm", "property": "optical response and colour of a metal", "method": {"name": "r²SCAN+rVV10", "program": "dft", "known_error": "In our tests on 21 metals, its reflectance near 633 nm missed the measured one by 4 percentage points in the median, but by 19 to 28 in copper, TiN and AuAl₂, and in an earlier test by 38 in VN."}, "notes": ["The spectrum is that of independent particles, without local fields or spin–orbit coupling. The free electrons' damping isn't calculated, but taken as 0.1 eV. The transitions between bands are smeared by 0.1 eV, and their lifetimes, which would smooth peaks and dips, are left out.", "A reflectance is a flat surface's at normal incidence, and the colour is that of its mirror reflection in daylight. They and ε are means over polarisations. The film is free-standing and has that mean ε, and the sunlight is AM1.5G. The sphere is far smaller than the wavelength, and a value for a range is a mean over photon energy."], "caution": "Some of these results are doubtful; see the notes after them.", "structure": {"cell": {"a": 5.006, "b": 7.627, "c": 16.466}, "sites": [["Li", "8l", 0, 0.3065, 0.3246], ["Ba", "2a", 0, 0, 0], ["Ba", "4j", 0.5, 0, 0.3677], ["Sb", "4h", 0, 0.1854, 0.5], ["Sb", "4i", 0, 0, 0.2131]], "relaxed_in": "r²SCAN+rVV10", "starting_structure": "a calculated one from the Materials Project"}, "values": {"unscreened_plasma_energy_of_free_electrons_eV": null, "polarisation_of_plasmon_and_onset": "none, as they are those of the mean ε", "lowest_plasmon_eV": null, "interband_onset_eV": 0.96, "reflectance_percent": {"450 nm": 41, "550 nm": 36, "633 nm": 32, "650 nm": 31}, "permittivity_at_633_nm": {"ε1": 12, "ε2": 2.9}, "interband_ε2": {"0.5 eV": 0.43, "0.75 eV": 0.27, "1 eV": 1.3, "1.25 eV": 2.6, "1.5 eV": 2.7, "2 eV": 2.9, "3 eV": 14, "5 eV": 7.9}, "colour_CIELAB": {"L*": 66, "a*": -2, "b*": -7, "C*": 7}, "sunlight_absorbed_by_an_opaque_piece_percent": 67, "daylight_through_a_10_nm_film_percent": 48, "width_of_hyperbolic_range_eV": 0.0, "absorption_of_a_small_sphere_in_water_um2_per_um3": {"400 to 700 nm": 5.8, "700 to 1350 nm": 1.6}, "mean_interband_ε2_from_800_to_2500_nm": 1.5}, "ground_state": {"method": "r²SCAN+rVV10", "program": "dft", "energy_above_hull_meV_per_atom": 0, "magnetic_order": "none"}, "notes_on_the_results": {"notes": ["In this method it is a semimetal, whose few free carriers depend on how the Fermi level is smeared. Their plasma energy comes out about 0.7 eV (0.7 along a, 1.0 along b and 0.2 along c), which is too rough to count as a value, and the plasmon gets none either.", "Up to 8 eV, the mean ε₂ of the transitions between bands has a local peak of 15 at 3.6 eV. It first reaches 1 at 0.96 eV.", "At 633 nm, depending on the polarisation, it reflects 31% along a, 34% along b and 30% along c, a contrast of 4 points.", "The absorption of a small sphere of it in water has no strong, clear peak between 0.5 and 5 eV, but rises to 67 μm² per μm³ by 5 eV. The sphere's plasmon needs ε₁ near −3.5 and a small ε₂.", "From 3.73 eV to 4.11 eV, ε₁ is negative for one polarisation and positive for another, and that is the widest of several such stretches. But to count as hyperbolic it has to be larger in size than ε₂ in both, and no such range is 0.05 eV wide. Within that stretch it comes nearest at 4.00 eV, where ε is 1.9 + 13i along a, −2.8 + 16i along b and 2.3 + 14i along c.", "The remaining notes are on the crystal's structure and ground state.", "The ground state's bands, in r²SCAN+rVV10, touch or overlap only slightly, and that functional can close a real gap."]}, "run_times": {"this_property": ["r²SCAN+rVV10 single point with independent-particle optics (11 atoms, 192 k-points, 101 empty bands): 38 min on 4 vCPUs (AMD EPYC)."]}}